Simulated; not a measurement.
{"formula": "Ti3Pd4Al2", "space_group": "C2/m", "property": "Bader charges", "method": {"name": "r²SCAN, with Bader's analysis of the density", "program": "our DFT code", "known_error": "In our tests on over 100 crystals, our DFT code's and VASP's mean charges of an element differed by 0.01 e in the median, and by about 0.3 e at most, in perchlorates, where our DFT code's match a calculation with all the electrons."}, "notes": ["Sites are numbered by element in the order of the structure's list, and are given only where an element's atoms differ by 0.05 e or more.", "A Bader charge is not an oxidation state: in a salt it's usually smaller, and in an alloy it also counts how the atoms share the space.", "Our own script averages the atoms' charges, and gives any maximum of the density on a bond between two like atoms of a non-metal or metalloid to those atoms.", "Electrons between the atoms, as in an electride, count as an atom's unless the density has a maximum there.", "The remaining notes are on the crystal's structure and ground state.", "r²SCAN can give a metal moments that are too large, or that the real one lacks, and can choose the wrong order."], "caution": "The crystal's structure or ground state is in some doubt; see the notes after the results.", "values": {"mean_charges_e": {"Ti": 1.26, "Pd": -1.52, "Al": 1.16}, "charges_of_unlike_sites_e": {"Ti1": 1.53, "Ti2": 1.12, "Pd1": -1.63, "Pd2": -1.41}, "mean_basin_volumes_Å3": {"Ti": 10.8, "Pd": 21.2, "Al": 9.8}}, "structure": {"cell": {"a": 7.873, "b": 4.232, "c": 8.234, "beta": 95.33}, "sites": [["Ti", "2a", 0, 0, 0], ["Ti", "4i", 0.3256, 0, 0.4322], ["Pd", "4i", 0.0057, 0, 0.6725], ["Pd", "4i", 0.337, 0, 0.0974], ["Al", "4i", 0.3366, 0, 0.7778]], "relaxed_in": "r²SCAN", "starting_structure": "a calculated one from the Alexandria database"}, "ground_state": {"method": "r²SCAN", "program": "our DFT code", "energy_above_hull_meV_per_atom": 10, "magnetic_order": "antiferromagnetic"}, "notes_on_the_results": {"notes": ["The remaining notes are on the crystal's structure and ground state.", "Against the structure on which the magnetic orders were first compared, the lowest one's relaxation strains the crystal by up to 5.3% and shifts atoms by up to 0.05 Å."]}, "run_times": {"this_property": ["Our DFT code, r²SCAN single point with Bader charges (18 atoms, 384 k-points, spin-polarised): 1.7 min on 16 vCPUs (AMD EPYC)."]}}